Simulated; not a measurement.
{"material": "amorphous Al₀.₈Ta₀.₂O₁.₇ on GaN", "family": "amorphous insulators on GaN and silicon carbide", "design": {"channel": "GaN", "host": "Al", "guest": "Ta", "share": 0.2, "nitrogen": 0}, "what": "one periodic stack of amorphous Al₀.₈Ta₀.₂O₁.₇ and GaN(0001), with two interfaces", "formula": "Al37Ga120Ta9H18N120O87", "method": "Quenched from the melt with the learned potential PET-MAD, and partly relaxed in r²SCAN with the channel's inner planes held. The barriers use this stack's line-up, HSE06 edges for the channel, and dielectric-dependent PBE0 edges for the vibrating glass. The channel is two mirrored halves, whose backs are capped with hydrogen and face each other across a gap.", "check_against_measurements": {"summary": "Barriers for holes were compared with 18 photoemission values from three groups, mostly of simple oxides on GaN. A change of insulator within one group's values was 0.63 eV off, against 1.03 eV for predicting no change, but among the metal oxides alone it was hardly better than predicting no change. Barriers for electrons failed the same check (1.6 eV off, no better than no change), and oxynitrides, the interface's own dipole and the other properties are unchecked.", "properties": {"barrier for holes": {"bar": "missed, with an error in a change of 0.63 eV, where 0.5 was allowed and predicting no change gives 1.03", "least_change_taken_as_resolved": "0.65 eV"}}, "failed": {"barrier for electrons": "an error in a change of 1.63 eV, against a bar of 0.50 and 1.60 for predicting no change"}}, "known_limit": "Against 12 measured cases on GaN and SiC, ten of this method's conduction edges were within about 0.8 eV, as often high as low. MgO's was about 3 eV too low, and that of an oxide of Al and Ti 1.5 eV too high. So a change in the barrier for electrons between insulators was no better than predicting none.", "caveats": ["By our own rule, a cell is partly crystallised if its cations' strongest Bragg peak is over half a perfect crystal's. Glassy ones have 0.15 to 0.4 of it, and some lie between.", "The hybrid's gaps of these glasses can miss those of real films by about 2 eV either way. Silica's is 9.9 eV against a measured 8.9 (Afanas'ev and Stesmans, 2000), and MgO's barriers on GaN are 2.3 eV for holes and 0.1 for electrons, against a measured 1.2 and 2.8 (Supardan and colleagues, 2019)."], "against_photoemission": "This very pair wasn't compared. In the check's Al₂O₃ on GaN, the insulator's conduction edge over the channel's valence edge is 0.13 eV above the median of 3 series of measurements (whose values span 0.8 eV), and the barrier for holes is within 0.1 eV of the median of 2 series of measurements (whose values span 0.8 eV). This design may miss by another amount.", "quench_ps": 13.8, "partly_crystallised": false, "strongest_bragg_peak_of_the_cations": 0.237, "barriers_ev": {"electrons": 2.582, "holes": 1.36}, "r2scan_gap_at_one_k_point_ev": 1.931, "largest_force_left_ev_angstrom": 0.081, "structure_from_learned_potential": {"lattice_angstrom": [[9.567, 5.524, 0.0], [-9.567, 5.524, 0.0], [0.0, 0.0, 47.535]], "sites_fractional": [["Ga", 0.0034, 0.5067, 0.5883], ["Ga", 0.1675, 0.8376, 0.5891], ["Ga", 0.0011, 0.9982, 0.5909], ["Ga", 0.1606, 0.3332, 0.5896], ["Ga", 0.3395, 0.6724, 0.5877], ["Ga", 0.3327, 0.1753, 0.5908], ["Ga", 0.5008, 0.5107, 0.5888], ["Ga", 0.6665, 0.8408, 0.5928], ["Ga", 0.5022, 0.0055, 0.5888], ["Ga", 0.6643, 0.3359, 0.5918], ["Ga", 0.834, 0.6723, 0.5924], ["Ga", 0.83, 0.175, 0.5908], ["N", 0.1713, 0.6732, 0.5758], ["N", 0.333, 0.0079, 0.5778], ["N", 0.1644, 0.1682, 0.577], ["N", 0.3288, 0.4992, 0.5765], ["N", 0.5033, 0.8391, 0.5755], ["N", 0.4989, 0.3401, 0.5772], ["N", 0.6691, 0.6751, 0.5774], ["N", 0.8356, 0.0061, 0.5793], ["N", 0.6664, 0.1746, 0.5757], ["N", 0.8325, 0.5035, 0.5782], ["N", 0.0008, 0.8354, 0.5761], ["N", 0.9987, 0.3374, 0.5758], ["Ga", 0.1673, 0.6676, 0.535], ["Ga", 0.3333, 0.0013, 0.5359], ["Ga", 0.1663, 0.1664, 0.5358], ["Ga", 0.3325, 0.4992, 0.5352], ["Ga", 0.5014, 0.8344, 0.5351], ["Ga", 0.5001, 0.3339, 0.5359], ["Ga", 0.6679, 0.6687, 0.5361], ["Ga", 0.8334, 0.0005, 0.5368], ["Ga", 0.6672, 0.1684, 0.5354], ["Ga", 0.8324, 0.5004, 0.5363], ["Ga", 0.9997, 0.8333, 0.5355], ["Ga", 0.9996, 0.3333, 0.5352], ["N", 0.0, 0.5, 0.5221], ["N", 0.1667, 0.8333, 0.5221], ["N", 0.0, 0.0, 0.5221], ["N", 0.1667, 0.3333, 0.5221], ["N", 0.3333, 0.6667, 0.5221], ["N", 0.3333, 0.1667, 0.5221], ["N", 0.5, 0.5, 0.5221], ["N", 0.6667, 0.8333, 0.5221], ["N", 0.5, 0.0, 0.5221], ["N", 0.6667, 0.3333, 0.5221], ["N", 0.8333, 0.6667, 0.5221], ["N", 0.8333, 0.1667, 0.5221], ["Ga", 0.0, 0.5, 0.481], ["Ga", 0.1667, 0.8333, 0.481], ["Ga", 0.0, 0.0, 0.481], ["Ga", 0.1667, 0.3333, 0.481], ["Ga", 0.3333, 0.6667, 0.481], ["Ga", 0.3333, 0.1667, 0.481], ["Ga", 0.5, 0.5, 0.481], ["Ga", 0.6667, 0.8333, 0.481], ["Ga", 0.5, 0.0, 0.481], ["Ga", 0.6667, 0.3333, 0.481], ["Ga", 0.8333, 0.6667, 0.481], ["Ga", 0.8333, 0.1667, 0.481], ["N", 0.1667, 0.6667, 0.4675], ["N", 0.3333, 1.0, 0.4675], ["N", 0.1667, 0.1667, 0.4675], ["N", 0.3333, 0.5, 0.4675], ["N", 0.5, 0.8333, 0.4675], ["N", 0.5, 0.3333, 0.4675], ["N", 0.6667, 0.6667, 0.4675], ["N", 0.8333, 1.0, 0.4675], ["N", 0.6667, 0.1667, 0.4675], ["N", 0.8333, 0.5, 0.4675], ["N", 0.0, 0.8333, 0.4675], ["N", 1.0, 0.3333, 0.4675], ["Ga", 0.1667, 0.6667, 0.4263], ["Ga", 0.3333, 1.0, 0.4263], ["Ga", 0.1667, 0.1667, 0.4263], ["Ga", 0.3333, 0.5, 0.4263], ["Ga", 0.5, 0.8333, 0.4263], ["Ga", 0.5, 0.3333, 0.4263], ["Ga", 0.6667, 0.6667, 0.4263], ["Ga", 0.8333, 1.0, 0.4263], ["Ga", 0.6667, 0.1667, 0.4263], ["Ga", 0.8333, 0.5, 0.4263], ["Ga", 0.0, 0.8333, 0.4263], ["Ga", 1.0, 0.3333, 0.4263], ["N", 0.0, 0.5, 0.4129], ["N", 0.1667, 0.8333, 0.4129], ["N", 0.0, 0.0, 0.4129], ["N", 0.1667, 0.3333, 0.4129], ["N", 0.3333, 0.6667, 0.4129], ["N", 0.3333, 0.1667, 0.4129], ["N", 0.5, 0.5, 0.4129], ["N", 0.6667, 0.8333, 0.4129], ["N", 0.5, 0.0, 0.4129], ["N", 0.6667, 0.3333, 0.4129], ["N", 0.8333, 0.6667, 0.4129], ["N", 0.8333, 0.1667, 0.4129], ["Ga", 0.0, 0.5, 0.3717], ["Ga", 0.1667, 0.8333, 0.3717], ["Ga", 0.0, 0.0, 0.3717], ["Ga", 0.1667, 0.3333, 0.3717], ["Ga", 0.3333, 0.6667, 0.3717], ["Ga", 0.3333, 0.1667, 0.3717], ["Ga", 0.5, 0.5, 0.3717], ["Ga", 0.6667, 0.8333, 0.3717], ["Ga", 0.5, 0.0, 0.3717], ["Ga", 0.6667, 0.3333, 0.3717], ["Ga", 0.8333, 0.6667, 0.3717], ["Ga", 0.8333, 0.1667, 0.3717], ["N", 0.1667, 0.6667, 0.3582], ["N", 0.3333, 1.0, 0.3582], ["N", 0.1667, 0.1667, 0.3582], ["N", 0.3333, 0.5, 0.3582], ["N", 0.5, 0.8333, 0.3582], ["N", 0.5, 0.3333, 0.3582], ["N", 0.6667, 0.6667, 0.3582], ["N", 0.8333, 1.0, 0.3582], ["N", 0.6667, 0.1667, 0.3582], ["N", 0.8333, 0.5, 0.3582], ["N", 0.0, 0.8333, 0.3582], ["N", 1.0, 0.3333, 0.3582], ["H", 0.3333, 1.0, 0.3368], ["H", 0.1667, 0.1667, 0.3368], ["H", 0.3333, 0.5, 0.3368], ["H", 0.5, 0.8333, 0.3368], ["H", 0.6667, 0.6667, 0.3368], ["H", 0.6667, 0.1667, 0.3368], ["H", 0.8333, 0.5, 0.3368], ["H", 0.0, 0.8333, 0.3368], ["H", 1.0, 0.3333, 0.3368], ["Ga", 0.9996, 0.4959, 0.0009], ["Ga", 0.1639, 0.8235, 0.9982], ["Ga", 0.0041, 0.9984, 0.001], ["Ga", 0.1681, 0.3274, 0.998], ["Ga", 0.3269, 0.6542, 0.9984], ["Ga", 0.3363, 0.1666, 0.0021], ["Ga", 0.503, 0.5017, 0.0013], ["Ga", 0.666, 0.8278, 0.0014], ["Ga", 0.4977, 0.9908, 0.0001], ["Ga", 0.6677, 0.3311, 0.0025], ["Ga", 0.8345, 0.6671, 0.0028], ["Ga", 0.8297, 0.1601, 0.9989], ["N", 0.1662, 0.6612, 0.0139], ["N", 0.331, 0.994, 0.0122], ["N", 0.1673, 0.1633, 0.0141], ["N", 0.3322, 0.4925, 0.0134], ["N", 0.4954, 0.8215, 0.0135], ["N", 0.5026, 0.3338, 0.0147], ["N", 0.6676, 0.6648, 0.0152], ["N", 0.8347, 0.9962, 0.0133], ["N", 0.6638, 0.1618, 0.0135], ["N", 0.8347, 0.498, 0.0145], ["N", 0.004, 0.8326, 0.0139], ["N", 0.999, 0.3271, 0.0119], ["Ga", 0.1672, 0.6665, 0.0545], ["Ga", 0.3327, 0.9985, 0.054], ["Ga", 0.1666, 0.1668, 0.0548], ["Ga", 0.3327, 0.4991, 0.0543], ["Ga", 0.4987, 0.8309, 0.0544], ["Ga", 0.5004, 0.3339, 0.0553], ["Ga", 0.6665, 0.6664, 0.0556], ["Ga", 0.8338, 0.9997, 0.0545], ["Ga", 0.6664, 0.1656, 0.0546], ["Ga", 0.834, 0.4999, 0.0553], ["Ga", 0.0017, 0.8339, 0.0548], ["Ga", 0.0002, 0.3322, 0.0538], ["N", 0.0, 0.5, 0.0681], ["N", 0.1667, 0.8333, 0.0681], ["N", 0.0, 0.0, 0.0681], ["N", 0.1667, 0.3333, 0.0681], ["N", 0.3333, 0.6667, 0.0681], ["N", 0.3333, 0.1667, 0.0681], ["N", 0.5, 0.5, 0.0681], ["N", 0.6667, 0.8333, 0.0681], ["N", 0.5, 0.0, 0.0681], ["N", 0.6667, 0.3333, 0.0681], ["N", 0.8333, 0.6667, 0.0681], ["N", 0.8333, 0.1667, 0.0681], ["Ga", 0.0, 0.5, 0.1093], ["Ga", 0.1667, 0.8333, 0.1093], ["Ga", 0.0, 0.0, 0.1093], ["Ga", 0.1667, 0.3333, 0.1093], ["Ga", 0.3333, 0.6667, 0.1093], ["Ga", 0.3333, 0.1667, 0.1093], ["Ga", 0.5, 0.5, 0.1093], ["Ga", 0.6667, 0.8333, 0.1093], ["Ga", 0.5, 0.0, 0.1093], ["Ga", 0.6667, 0.3333, 0.1093], ["Ga", 0.8333, 0.6667, 0.1093], ["Ga", 0.8333, 0.1667, 0.1093], ["N", 0.1667, 0.6667, 0.1227], ["N", 0.3333, 1.0, 0.1227], ["N", 0.1667, 0.1667, 0.1227], ["N", 0.3333, 0.5, 0.1227], ["N", 0.5, 0.8333, 0.1227], ["N", 0.5, 0.3333, 0.1227], ["N", 0.6667, 0.6667, 0.1227], ["N", 0.8333, 1.0, 0.1227], ["N", 0.6667, 0.1667, 0.1227], ["N", 0.8333, 0.5, 0.1227], ["N", 0.0, 0.8333, 0.1227], ["N", 1.0, 0.3333, 0.1227], ["Ga", 0.1667, 0.6667, 0.1639], ["Ga", 0.3333, 1.0, 0.1639], ["Ga", 0.1667, 0.1667, 0.1639], ["Ga", 0.3333, 0.5, 0.1639], ["Ga", 0.5, 0.8333, 0.1639], ["Ga", 0.5, 0.3333, 0.1639], ["Ga", 0.6667, 0.6667, 0.1639], ["Ga", 0.8333, 1.0, 0.1639], ["Ga", 0.6667, 0.1667, 0.1639], ["Ga", 0.8333, 0.5, 0.1639], ["Ga", 0.0, 0.8333, 0.1639], ["Ga", 1.0, 0.3333, 0.1639], ["N", 0.0, 0.5, 0.1774], ["N", 0.1667, 0.8333, 0.1774], ["N", 0.0, 0.0, 0.1774], ["N", 0.1667, 0.3333, 0.1774], ["N", 0.3333, 0.6667, 0.1774], ["N", 0.3333, 0.1667, 0.1774], ["N", 0.5, 0.5, 0.1774], ["N", 0.6667, 0.8333, 0.1774], ["N", 0.5, 0.0, 0.1774], ["N", 0.6667, 0.3333, 0.1774], ["N", 0.8333, 0.6667, 0.1774], ["N", 0.8333, 0.1667, 0.1774], ["Ga", 0.0, 0.5, 0.2185], ["Ga", 0.1667, 0.8333, 0.2185], ["Ga", 0.0, 0.0, 0.2185], ["Ga", 0.1667, 0.3333, 0.2185], ["Ga", 0.3333, 0.6667, 0.2185], ["Ga", 0.3333, 0.1667, 0.2185], ["Ga", 0.5, 0.5, 0.2185], ["Ga", 0.6667, 0.8333, 0.2185], ["Ga", 0.5, 0.0, 0.2185], ["Ga", 0.6667, 0.3333, 0.2185], ["Ga", 0.8333, 0.6667, 0.2185], ["Ga", 0.8333, 0.1667, 0.2185], ["N", 0.1667, 0.6667, 0.232], ["N", 0.3333, 1.0, 0.232], ["N", 0.1667, 0.1667, 0.232], ["N", 0.3333, 0.5, 0.232], ["N", 0.5, 0.8333, 0.232], ["N", 0.5, 0.3333, 0.232], ["N", 0.6667, 0.6667, 0.232], ["N", 0.8333, 1.0, 0.232], ["N", 0.6667, 0.1667, 0.232], ["N", 0.8333, 0.5, 0.232], ["N", 0.0, 0.8333, 0.232], ["N", 1.0, 0.3333, 0.232], ["H", 0.3333, 1.0, 0.2535], ["H", 0.1667, 0.1667, 0.2535], ["H", 0.3333, 0.5, 0.2535], ["H", 0.5, 0.8333, 0.2535], ["H", 0.6667, 0.6667, 0.2535], ["H", 0.6667, 0.1667, 0.2535], ["H", 0.8333, 0.5, 0.2535], ["H", 0.0, 0.8333, 0.2535], ["H", 1.0, 0.3333, 0.2535], ["Al", 0.3748, 0.325, 0.8928], ["O", 0.6367, 0.84, 0.6309], ["O", 0.6715, 0.3693, 0.9635], ["O", 0.6789, 0.8118, 0.962], ["Al", 0.9688, 0.3345, 0.8268], ["Al", 0.3634, 0.7552, 0.8992], ["Al", 0.4144, 0.5724, 0.8513], ["O", 0.1031, 0.1559, 0.6795], ["O", 0.8416, 0.4779, 0.671], ["Al", 0.1519, 0.1665, 0.644], ["O", 0.526, 0.0232, 0.6258], ["O", 0.2882, 0.0177, 0.7981], ["O", 0.9711, 0.9389, 0.8031], ["O", 0.2113, 0.6612, 0.6745], ["O", 0.6797, 0.2626, 0.8744], ["O", 0.8577, 0.7084, 0.6293], ["O", 0.4365, 0.0572, 0.7474], ["Al", 0.9594, 0.6319, 0.8385], ["Al", 0.5859, 0.4545, 0.7107], ["Al", 0.7151, 0.1186, 0.7888], ["O", 0.9753, 0.4995, 0.9615], ["O", 0.765, 0.8644, 0.7276], ["O", 0.5611, 0.9581, 0.7859], ["O", 0.0748, 0.3515, 0.8572], ["O", 0.2417, 0.4486, 0.7641], ["O", 0.6897, 0.2566, 0.775], ["O", 0.1249, 0.467, 0.9158], ["O", 0.1646, 0.288, 0.9604], ["O", 0.5097, 0.5413, 0.7295], ["Al", 0.5375, 0.637, 0.9331], ["O", 0.6097, 0.0805, 0.9121], ["O", 0.0118, 0.5461, 0.8612], ["O", 0.3478, 0.6759, 0.6271], ["O", 0.844, 0.083, 0.775], ["Ta", 0.5012, 0.098, 0.8789], ["O", 0.008, 0.3541, 0.6788], ["O", 0.5358, 0.3775, 0.6763], ["O", 0.1838, 0.993, 0.7134], ["O", 0.4884, 0.0677, 0.8399], ["O", 0.2344, 0.0192, 0.9253], ["Al", 0.6066, 0.1972, 0.741], ["O", 0.7048, 0.6881, 0.917], ["O", 0.1548, 0.8061, 0.6284], ["O", 0.3431, 0.3969, 0.8623], ["O", 0.0168, 0.7897, 0.6808], ["Al", 0.3284, 0.4664, 0.7316], ["O", 0.8033, 0.0501, 0.6725], ["O", 0.5831, 0.6496, 0.8399], ["O", 0.8143, 0.9688, 0.9202], ["O", 0.5231, 0.5116, 0.962], ["Al", 0.7951, 0.0232, 0.7384], ["O", 0.7846, 0.1187, 0.962], ["O", 0.292, 0.8106, 0.7219], ["O", 0.9634, 0.1452, 0.7229], ["Al", 0.1429, 0.6031, 0.9436], ["O", 0.6626, 0.0686, 0.7358], ["O", 0.07, 0.7517, 0.8139], ["O", 0.5024, 0.9521, 0.9632], ["O", 0.246, 0.5393, 0.7129], ["Al", 0.6778, 0.3422, 0.6654], ["O", 0.1464, 0.7721, 0.9609], ["O", 0.3242, 0.2266, 0.6305], ["Ta", 0.6472, 0.9827, 0.9383], ["O", 0.4928, 0.5274, 0.6288], ["Al", 0.0932, 0.5248, 0.6971], ["Al", 0.1936, 0.1349, 0.9423], ["Al", 0.9894, 0.3478, 0.6413], ["Al", 0.1298, 0.8072, 0.7176], ["O", 0.3995, 0.9062, 0.8828], ["O", 0.4964, 0.7778, 0.7295], ["O", 0.2145, 0.2428, 0.9124], ["Al", 0.8204, 0.6578, 0.8945], ["Ta", 0.3799, 0.1528, 0.8265], ["O", 0.2746, 0.5895, 0.9618], ["Al", 0.9547, 0.1757, 0.687], ["Ta", 0.098, 0.8896, 0.7886], ["O", 0.0391, 0.4842, 0.8039], ["O", 0.5325, 0.3115, 0.8131], ["O", 0.7881, 0.2433, 0.8196], ["Ta", 0.2212, 0.557, 0.7902], ["O", 0.4008, 0.489, 0.9157], ["O", 0.054, 0.515, 0.6265], ["O", 0.1108, 0.2906, 0.6288], ["Al", 0.6764, 0.3873, 0.8947], ["Al", 0.623, 0.716, 0.7135], ["O", 0.3136, 0.6246, 0.8729], ["O", 0.6212, 0.3464, 0.6292], ["Al", 0.9988, 0.0986, 0.7893], ["Al", 0.1959, 0.3173, 0.8375], ["Al", 0.7036, 0.5962, 0.8432], ["O", 0.8397, 0.6724, 0.964], ["O", 0.788, 0.5186, 0.8216], ["Al", 0.7064, 0.3461, 0.8072], ["O", 0.7301, 0.6238, 0.7029], ["O", 0.6403, 0.1777, 0.6753], ["Al", 0.1967, 0.6774, 0.6394], ["O", 0.2301, 0.1844, 0.8286], ["O", 0.6582, 0.5092, 0.8756], ["Ta", 0.6288, 0.0229, 0.6575], ["O", 0.0508, 0.2452, 0.8112], ["O", 0.0691, 0.8114, 0.7535], ["O", 0.3088, 0.7389, 0.7778], ["O", 0.6362, 0.3451, 0.7246], ["Al", 0.8814, 0.6205, 0.6919], ["O", 0.3557, 0.2103, 0.9641], ["O", 0.2948, 0.2976, 0.7225], ["O", 0.0528, 0.9961, 0.6298], ["Al", 0.3724, 0.7308, 0.6987], ["Al", 0.5007, 0.6829, 0.6452], ["Ta", 0.8529, 0.8491, 0.9394], ["O", 0.0209, 0.993, 0.9606], ["Al", 0.2252, 0.396, 0.9298], ["Al", 0.5103, 0.3502, 0.9504], ["O", 0.0125, 0.6102, 0.7141], ["Al", 0.0142, 0.8259, 0.6448], ["O", 0.5011, 0.6691, 0.6819], ["O", 0.8203, 0.5126, 0.9143], ["O", 0.8773, 0.7096, 0.859], ["Al", 0.1475, 0.8445, 0.927], ["Ta", 0.4519, 0.8974, 0.7521], ["O", 0.1095, 0.0953, 0.7623], ["O", 0.5158, 0.3195, 0.9143], ["Al", 0.1228, 0.5023, 0.8786], ["O", 0.5035, 0.7759, 0.9213], ["O", 0.9679, 0.7968, 0.9156], ["O", 0.8281, 0.2213, 0.628], ["O", 0.1988, 0.7229, 0.9139], ["Al", 0.4842, 0.3741, 0.6419], ["O", 0.3845, 0.1804, 0.8708], ["O", 0.2982, 0.5095, 0.8212], ["Al", 0.8312, 0.5167, 0.951], ["O", 0.4833, 0.8854, 0.6771], ["Ta", 0.1396, 0.1242, 0.7228]]}, "structure_after_r2scan": {"lattice_angstrom": [[9.567, 5.524, 0.0], [-9.567, 5.524, 0.0], [0.0, 0.0, 47.535]], "sites_fractional": [["Ga", 0.0033, 0.5058, 0.5884], ["Ga", 0.1674, 0.8368, 0.5892], ["Ga", 0.0013, 0.9977, 0.5908], ["Ga", 0.1603, 0.3325, 0.5897], ["Ga", 0.3391, 0.6718, 0.5878], ["Ga", 0.3327, 0.1749, 0.5908], ["Ga", 0.5006, 0.5096, 0.5889], ["Ga", 0.6663, 0.8398, 0.5927], ["Ga", 0.5024, 0.0047, 0.5887], ["Ga", 0.6644, 0.3352, 0.5917], ["Ga", 0.8339, 0.6717, 0.5921], ["Ga", 0.8302, 0.1751, 0.5906], ["N", 0.1712, 0.6727, 0.5758], ["N", 0.3331, 0.0075, 0.5778], ["N", 0.1645, 0.1679, 0.5769], ["N", 0.3288, 0.4988, 0.5765], ["N", 0.5031, 0.8383, 0.5754], ["N", 0.499, 0.3396, 0.577], ["N", 0.6686, 0.6742, 0.5773], ["N", 0.8357, 0.0058, 0.5792], ["N", 0.6662, 0.1738, 0.5756], ["N", 0.8327, 0.5028, 0.5781], ["N", 0.0013, 0.8353, 0.5759], ["N", 0.9993, 0.3373, 0.5756], ["Ga", 0.1674, 0.6676, 0.5351], ["Ga", 0.3333, 0.0013, 0.536], ["Ga", 0.1663, 0.1664, 0.5358], ["Ga", 0.3324, 0.4992, 0.5354], ["Ga", 0.5014, 0.8343, 0.5352], ["Ga", 0.5001, 0.3339, 0.5359], ["Ga", 0.6678, 0.6686, 0.5362], ["Ga", 0.8334, 0.0005, 0.5369], ["Ga", 0.6671, 0.1683, 0.5354], ["Ga", 0.8325, 0.5003, 0.5364], ["Ga", 0.9998, 0.8333, 0.5355], ["Ga", 0.9997, 0.3334, 0.5352], ["N", 0.0, 0.5, 0.5221], ["N", 0.1667, 0.8333, 0.5221], ["N", 0.0, 0.0, 0.5221], ["N", 0.1667, 0.3333, 0.5221], ["N", 0.3333, 0.6667, 0.5221], ["N", 0.3333, 0.1667, 0.5221], ["N", 0.5, 0.5, 0.5221], ["N", 0.6667, 0.8333, 0.5221], ["N", 0.5, 0.0, 0.5221], ["N", 0.6667, 0.3333, 0.5221], ["N", 0.8333, 0.6667, 0.5221], ["N", 0.8333, 0.1667, 0.5221], ["Ga", 0.0, 0.5, 0.481], ["Ga", 0.1667, 0.8333, 0.481], ["Ga", 0.0, 0.0, 0.481], ["Ga", 0.1667, 0.3333, 0.481], ["Ga", 0.3333, 0.6667, 0.481], ["Ga", 0.3333, 0.1667, 0.481], ["Ga", 0.5, 0.5, 0.481], ["Ga", 0.6667, 0.8333, 0.481], ["Ga", 0.5, 0.0, 0.481], ["Ga", 0.6667, 0.3333, 0.481], ["Ga", 0.8333, 0.6667, 0.481], ["Ga", 0.8333, 0.1667, 0.481], ["N", 0.1667, 0.6667, 0.4675], ["N", 0.3333, 1.0, 0.4675], ["N", 0.1667, 0.1667, 0.4675], ["N", 0.3333, 0.5, 0.4675], ["N", 0.5, 0.8333, 0.4675], ["N", 0.5, 0.3333, 0.4675], ["N", 0.6667, 0.6667, 0.4675], ["N", 0.8333, 1.0, 0.4675], ["N", 0.6667, 0.1667, 0.4675], ["N", 0.8333, 0.5, 0.4675], ["N", 0.0, 0.8333, 0.4675], ["N", 1.0, 0.3333, 0.4675], ["Ga", 0.1667, 0.6667, 0.4263], ["Ga", 0.3333, 1.0, 0.4263], ["Ga", 0.1667, 0.1667, 0.4263], ["Ga", 0.3333, 0.5, 0.4263], ["Ga", 0.5, 0.8333, 0.4263], ["Ga", 0.5, 0.3333, 0.4263], ["Ga", 0.6667, 0.6667, 0.4263], ["Ga", 0.8333, 1.0, 0.4263], ["Ga", 0.6667, 0.1667, 0.4263], ["Ga", 0.8333, 0.5, 0.4263], ["Ga", 0.0, 0.8333, 0.4263], ["Ga", 1.0, 0.3333, 0.4263], ["N", 0.0, 0.5, 0.4129], ["N", 0.1667, 0.8333, 0.4129], ["N", 0.0, 0.0, 0.4129], ["N", 0.1667, 0.3333, 0.4129], ["N", 0.3333, 0.6667, 0.4129], ["N", 0.3333, 0.1667, 0.4129], ["N", 0.5, 0.5, 0.4129], ["N", 0.6667, 0.8333, 0.4129], ["N", 0.5, 0.0, 0.4129], ["N", 0.6667, 0.3333, 0.4129], ["N", 0.8333, 0.6667, 0.4129], ["N", 0.8333, 0.1667, 0.4129], ["Ga", 0.0, 0.5, 0.3717], ["Ga", 0.1667, 0.8333, 0.3717], ["Ga", 0.0, 0.0, 0.3717], ["Ga", 0.1667, 0.3333, 0.3717], ["Ga", 0.3333, 0.6667, 0.3717], ["Ga", 0.3333, 0.1667, 0.3717], ["Ga", 0.5, 0.5, 0.3717], ["Ga", 0.6667, 0.8333, 0.3717], ["Ga", 0.5, 0.0, 0.3717], ["Ga", 0.6667, 0.3333, 0.3717], ["Ga", 0.8333, 0.6667, 0.3717], ["Ga", 0.8333, 0.1667, 0.3717], ["N", 0.1667, 0.6667, 0.3582], ["N", 0.3333, 1.0, 0.3582], ["N", 0.1667, 0.1667, 0.3582], ["N", 0.3333, 0.5, 0.3582], ["N", 0.5, 0.8333, 0.3582], ["N", 0.5, 0.3333, 0.3582], ["N", 0.6667, 0.6667, 0.3582], ["N", 0.8333, 1.0, 0.3582], ["N", 0.6667, 0.1667, 0.3582], ["N", 0.8333, 0.5, 0.3582], ["N", 0.0, 0.8333, 0.3582], ["N", 1.0, 0.3333, 0.3582], ["H", 0.3333, 1.0, 0.3368], ["H", 0.1667, 0.1667, 0.3368], ["H", 0.3333, 0.5, 0.3368], ["H", 0.5, 0.8333, 0.3368], ["H", 0.6667, 0.6667, 0.3368], ["H", 0.6667, 0.1667, 0.3368], ["H", 0.8333, 0.5, 0.3368], ["H", 0.0, 0.8333, 0.3368], ["H", 1.0, 0.3333, 0.3368], ["Ga", 0.0001, 0.4965, 0.0007], ["Ga", 0.1638, 0.8234, 0.9981], ["Ga", 0.004, 0.9987, 0.0008], ["Ga", 0.1683, 0.3279, 0.9976], ["Ga", 0.327, 0.6547, 0.9984], ["Ga", 0.3362, 0.1668, 0.0019], ["Ga", 0.5029, 0.5024, 0.0011], ["Ga", 0.6664, 0.8283, 0.0013], ["Ga", 0.4982, 0.9911, 0.9996], ["Ga", 0.6677, 0.3315, 0.0023], ["Ga", 0.8345, 0.6673, 0.0027], ["Ga", 0.8297, 0.1604, 0.9983], ["N", 0.1662, 0.6615, 0.0139], ["N", 0.3314, 0.9944, 0.012], ["N", 0.1674, 0.1637, 0.0139], ["N", 0.3323, 0.4928, 0.0133], ["N", 0.4961, 0.8224, 0.0132], ["N", 0.5026, 0.3344, 0.0145], ["N", 0.6678, 0.6651, 0.015], ["N", 0.835, 0.9969, 0.0131], ["N", 0.6642, 0.1622, 0.0132], ["N", 0.835, 0.4985, 0.0144], ["N", 0.0039, 0.8329, 0.0138], ["N", 0.9992, 0.3274, 0.0117], ["Ga", 0.1671, 0.6664, 0.0544], ["Ga", 0.3327, 0.9984, 0.0539], ["Ga", 0.1665, 0.1669, 0.0547], ["Ga", 0.3327, 0.4991, 0.0542], ["Ga", 0.4987, 0.831, 0.0543], ["Ga", 0.5004, 0.334, 0.0552], ["Ga", 0.6664, 0.6665, 0.0554], ["Ga", 0.8338, 0.9999, 0.0544], ["Ga", 0.6664, 0.1656, 0.0544], ["Ga", 0.8341, 0.5, 0.0552], ["Ga", 0.0016, 0.834, 0.0547], ["Ga", 0.0002, 0.3322, 0.0536], ["N", 0.0, 0.5, 0.0681], ["N", 0.1667, 0.8333, 0.0681], ["N", 0.0, 0.0, 0.0681], ["N", 0.1667, 0.3333, 0.0681], ["N", 0.3333, 0.6667, 0.0681], ["N", 0.3333, 0.1667, 0.0681], ["N", 0.5, 0.5, 0.0681], ["N", 0.6667, 0.8333, 0.0681], ["N", 0.5, 0.0, 0.0681], ["N", 0.6667, 0.3333, 0.0681], ["N", 0.8333, 0.6667, 0.0681], ["N", 0.8333, 0.1667, 0.0681], ["Ga", 0.0, 0.5, 0.1093], ["Ga", 0.1667, 0.8333, 0.1093], ["Ga", 0.0, 0.0, 0.1093], ["Ga", 0.1667, 0.3333, 0.1093], ["Ga", 0.3333, 0.6667, 0.1093], ["Ga", 0.3333, 0.1667, 0.1093], ["Ga", 0.5, 0.5, 0.1093], ["Ga", 0.6667, 0.8333, 0.1093], ["Ga", 0.5, 0.0, 0.1093], ["Ga", 0.6667, 0.3333, 0.1093], ["Ga", 0.8333, 0.6667, 0.1093], ["Ga", 0.8333, 0.1667, 0.1093], ["N", 0.1667, 0.6667, 0.1227], ["N", 0.3333, 1.0, 0.1227], ["N", 0.1667, 0.1667, 0.1227], ["N", 0.3333, 0.5, 0.1227], ["N", 0.5, 0.8333, 0.1227], ["N", 0.5, 0.3333, 0.1227], ["N", 0.6667, 0.6667, 0.1227], ["N", 0.8333, 1.0, 0.1227], ["N", 0.6667, 0.1667, 0.1227], ["N", 0.8333, 0.5, 0.1227], ["N", 0.0, 0.8333, 0.1227], ["N", 1.0, 0.3333, 0.1227], ["Ga", 0.1667, 0.6667, 0.1639], ["Ga", 0.3333, 1.0, 0.1639], ["Ga", 0.1667, 0.1667, 0.1639], ["Ga", 0.3333, 0.5, 0.1639], ["Ga", 0.5, 0.8333, 0.1639], ["Ga", 0.5, 0.3333, 0.1639], ["Ga", 0.6667, 0.6667, 0.1639], ["Ga", 0.8333, 1.0, 0.1639], ["Ga", 0.6667, 0.1667, 0.1639], ["Ga", 0.8333, 0.5, 0.1639], ["Ga", 0.0, 0.8333, 0.1639], ["Ga", 1.0, 0.3333, 0.1639], ["N", 0.0, 0.5, 0.1774], ["N", 0.1667, 0.8333, 0.1774], ["N", 0.0, 0.0, 0.1774], ["N", 0.1667, 0.3333, 0.1774], ["N", 0.3333, 0.6667, 0.1774], ["N", 0.3333, 0.1667, 0.1774], ["N", 0.5, 0.5, 0.1774], ["N", 0.6667, 0.8333, 0.1774], ["N", 0.5, 0.0, 0.1774], ["N", 0.6667, 0.3333, 0.1774], ["N", 0.8333, 0.6667, 0.1774], ["N", 0.8333, 0.1667, 0.1774], ["Ga", 0.0, 0.5, 0.2185], ["Ga", 0.1667, 0.8333, 0.2185], ["Ga", 0.0, 0.0, 0.2185], ["Ga", 0.1667, 0.3333, 0.2185], ["Ga", 0.3333, 0.6667, 0.2185], ["Ga", 0.3333, 0.1667, 0.2185], ["Ga", 0.5, 0.5, 0.2185], ["Ga", 0.6667, 0.8333, 0.2185], ["Ga", 0.5, 0.0, 0.2185], ["Ga", 0.6667, 0.3333, 0.2185], ["Ga", 0.8333, 0.6667, 0.2185], ["Ga", 0.8333, 0.1667, 0.2185], ["N", 0.1667, 0.6667, 0.232], ["N", 0.3333, 1.0, 0.232], ["N", 0.1667, 0.1667, 0.232], ["N", 0.3333, 0.5, 0.232], ["N", 0.5, 0.8333, 0.232], ["N", 0.5, 0.3333, 0.232], ["N", 0.6667, 0.6667, 0.232], ["N", 0.8333, 1.0, 0.232], ["N", 0.6667, 0.1667, 0.232], ["N", 0.8333, 0.5, 0.232], ["N", 0.0, 0.8333, 0.232], ["N", 1.0, 0.3333, 0.232], ["H", 0.3333, 1.0, 0.2535], ["H", 0.1667, 0.1667, 0.2535], ["H", 0.3333, 0.5, 0.2535], ["H", 0.5, 0.8333, 0.2535], ["H", 0.6667, 0.6667, 0.2535], ["H", 0.6667, 0.1667, 0.2535], ["H", 0.8333, 0.5, 0.2535], ["H", 0.0, 0.8333, 0.2535], ["H", 1.0, 0.3333, 0.2535], ["Al", 0.3747, 0.3221, 0.8924], ["O", 0.6358, 0.8372, 0.6307], ["O", 0.6713, 0.3701, 0.9633], ["O", 0.6816, 0.8145, 0.9619], ["Al", 0.9677, 0.3283, 0.8263], ["Al", 0.3643, 0.7563, 0.8987], ["Al", 0.4139, 0.5702, 0.8511], ["O", 0.1022, 0.1538, 0.6792], ["O", 0.8401, 0.4749, 0.6701], ["Al", 0.1506, 0.1648, 0.6439], ["O", 0.5263, 0.0207, 0.6257], ["O", 0.287, 0.0124, 0.7977], ["O", 0.9699, 0.9341, 0.8029], ["O", 0.212, 0.6561, 0.6746], ["O", 0.6831, 0.2627, 0.8748], ["O", 0.8582, 0.7074, 0.6289], ["O", 0.4372, 0.0525, 0.7472], ["Al", 0.9584, 0.6306, 0.8384], ["Al", 0.5857, 0.45, 0.7109], ["Al", 0.7143, 0.1129, 0.7892], ["O", 0.9758, 0.5, 0.9612], ["O", 0.7646, 0.8601, 0.7272], ["O", 0.5614, 0.9525, 0.7856], ["O", 0.0748, 0.3517, 0.8568], ["O", 0.2412, 0.442, 0.7644], ["O", 0.6906, 0.2509, 0.7747], ["O", 0.1247, 0.4659, 0.9155], ["O", 0.1657, 0.2879, 0.96], ["O", 0.509, 0.5361, 0.7296], ["Al", 0.5356, 0.6348, 0.9324], ["O", 0.6109, 0.072, 0.9105], ["O", 0.0165, 0.553, 0.8617], ["O", 0.3481, 0.6756, 0.627], ["O", 0.8425, 0.0778, 0.7748], ["Ta", 0.5045, 0.0959, 0.8773], ["O", 0.008, 0.3514, 0.6789], ["O", 0.5349, 0.3742, 0.6763], ["O", 0.1837, 0.9897, 0.7127], ["O", 0.4957, 0.0699, 0.8384], ["O", 0.2343, 0.0183, 0.9251], ["Al", 0.6075, 0.1921, 0.7408], ["O", 0.7042, 0.6874, 0.9167], ["O", 0.1547, 0.8041, 0.6284], ["O", 0.343, 0.3947, 0.8622], ["O", 0.0154, 0.785, 0.6805], ["Al", 0.3274, 0.4605, 0.732], ["O", 0.8046, 0.0499, 0.671], ["O", 0.582, 0.6462, 0.8392], ["O", 0.8155, 0.9673, 0.9195], ["O", 0.523, 0.5124, 0.9617], ["Al", 0.7936, 0.0179, 0.7384], ["O", 0.7879, 0.121, 0.9612], ["O", 0.2921, 0.8069, 0.7215], ["O", 0.9612, 0.1397, 0.7227], ["Al", 0.144, 0.6025, 0.9433], ["O", 0.6622, 0.0637, 0.7347], ["O", 0.066, 0.7456, 0.8129], ["O", 0.5047, 0.9556, 0.9625], ["O", 0.2464, 0.5344, 0.7131], ["Al", 0.676, 0.3391, 0.6651], ["O", 0.1447, 0.772, 0.9608], ["O", 0.3231, 0.2261, 0.6302], ["Ta", 0.6493, 0.9816, 0.9379], ["O", 0.4919, 0.5258, 0.6287], ["Al", 0.0948, 0.5213, 0.6974], ["Al", 0.1938, 0.1339, 0.942], ["Al", 0.9884, 0.3472, 0.6415], ["Al", 0.1301, 0.804, 0.7173], ["O", 0.3957, 0.9044, 0.8816], ["O", 0.4962, 0.7723, 0.7295], ["O", 0.2138, 0.2397, 0.9118], ["Al", 0.8192, 0.6565, 0.894], ["Ta", 0.3813, 0.1512, 0.8254], ["O", 0.276, 0.5921, 0.9619], ["Al", 0.9534, 0.1722, 0.687], ["Ta", 0.0964, 0.886, 0.788], ["O", 0.0368, 0.477, 0.8033], ["O", 0.5325, 0.3084, 0.8113], ["O", 0.787, 0.2386, 0.8195], ["Ta", 0.2197, 0.5518, 0.7901], ["O", 0.3992, 0.4863, 0.9154], ["O", 0.0557, 0.514, 0.6264], ["O", 0.1085, 0.2881, 0.6285], ["Al", 0.6757, 0.3857, 0.8948], ["Al", 0.6223, 0.7109, 0.7137], ["O", 0.3143, 0.6232, 0.873], ["O", 0.6185, 0.3438, 0.629], ["Al", 0.9975, 0.0934, 0.7891], ["Al", 0.196, 0.3152, 0.8373], ["Al", 0.7019, 0.5925, 0.8428], ["O", 0.8387, 0.6716, 0.9638], ["O", 0.7869, 0.5137, 0.8217], ["Al", 0.7071, 0.3425, 0.8066], ["O", 0.7297, 0.6187, 0.7028], ["O", 0.6376, 0.1747, 0.6751], ["Al", 0.1969, 0.6758, 0.6397], ["O", 0.2342, 0.1857, 0.8279], ["O", 0.6573, 0.5066, 0.8754], ["Ta", 0.6269, 0.0201, 0.6577], ["O", 0.0495, 0.2389, 0.8113], ["O", 0.068, 0.8089, 0.7528], ["O", 0.3069, 0.7334, 0.7774], ["O", 0.6352, 0.3395, 0.7245], ["Al", 0.8808, 0.6156, 0.6917], ["O", 0.356, 0.21, 0.9638], ["O", 0.2937, 0.2924, 0.7222], ["O", 0.0533, 0.9944, 0.6295], ["Al", 0.3728, 0.7261, 0.6989], ["Al", 0.5004, 0.6814, 0.6453], ["Ta", 0.8534, 0.8482, 0.939], ["O", 0.0215, 0.9922, 0.9604], ["Al", 0.2231, 0.3922, 0.929], ["Al", 0.51, 0.3508, 0.9503], ["O", 0.0123, 0.6062, 0.7137], ["Al", 0.0135, 0.8235, 0.6448], ["O", 0.5002, 0.6649, 0.6819], ["O", 0.8193, 0.5126, 0.9142], ["O", 0.8747, 0.7085, 0.8584], ["Al", 0.1475, 0.8438, 0.9269], ["Ta", 0.4511, 0.8923, 0.752], ["O", 0.1072, 0.0883, 0.7621], ["O", 0.5154, 0.3193, 0.9142], ["Al", 0.1234, 0.5025, 0.8782], ["O", 0.5048, 0.7755, 0.9208], ["O", 0.9677, 0.796, 0.915], ["O", 0.8279, 0.2248, 0.6274], ["O", 0.2007, 0.7236, 0.914], ["Al", 0.483, 0.3725, 0.6421], ["O", 0.3881, 0.1788, 0.8701], ["O", 0.2973, 0.5061, 0.8212], ["Al", 0.8313, 0.5168, 0.9508], ["O", 0.4829, 0.8811, 0.6771], ["Ta", 0.138, 0.1192, 0.7225]]}, "definitions": "The barrier for holes is the channel's valence edge less the insulator's, and that for electrons is the insulator's conduction edge less the channel's. By our own rule, the glass's valence edge passes over one filled level for every 20 anions, which in oxides usually puts it 0.2 to 0.7 eV under the highest, and with nitrogen can put it further. Its conduction edge passes over up to as many empty levels that are spread over fewer than ten atoms.", "run_times": ["r²SCAN and HSE06 on the channel's crystal (4 atoms): 11 s on 16 vCPUs (Intel Xeon).", "melt, quench and vibrations of the glass with PET-MAD, 6 runs (119 atoms): 1,177 to 2,408 s each on 4 vCPUs (AMD EPYC, Intel Xeon).", "r²SCAN relaxation of the glass in the DFT code, 6 runs (119 atoms): 113 to 443 s each on 16 vCPUs (AMD EPYC, Intel Xeon).", "levels of the glass in the DFT code, once with HSE06 and twice with dielectric-dependent PBE0, 6 runs (119 atoms): 193 to 352 s each on 16 vCPUs (AMD EPYC, Intel Xeon).", "melt and quench of the insulator on the channel with PET-MAD, 10 runs (301 atoms): 743 to 2,340 s each on 16 vCPUs (AMD EPYC, Intel Xeon).", "r²SCAN relaxation of the stack in the DFT code, 10 runs (391 atoms): 323 to 954 s each on 16 vCPUs (AMD EPYC, Intel Xeon)."]}